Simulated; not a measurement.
{"formula": "NiRu4P3", "space_group": "P6_3mc", "property": "relaxed structure and formation energy", "method": {"name": "r²SCAN", "program": "dft", "known_error": "On compounds other than oxides and halides in our tests, it missed measured formation enthalpies by 0.06 eV per atom and volumes by 1.6% on average. Its competing phases and elements may have used any of our builds. Put on one zero, their energies agreed within 0.13 meV per atom in nine of ten, but about one magnetic run in fifty ended in another state."}, "notes": ["A learned potential took the relaxation's first steps, and DFT finished it. No distortion of lower symmetry was looked for, except any that an order of spins or orbitals brings, so the crystal may be unstable against one.", "The hull is built from a list of measured and predicted phases of these elements, in the same method. Most of those were relaxed by a learned potential and then loosely by DFT, which in a few left the potential's cell as it was.", "In our tests the cohesive energies of 22 transition metals missed by 0.4 eV per atom on average, and a compound carries its elements' errors in proportion.", "The states at the Fermi level are averaged over about 0.1 eV.", "A label such as Ru1 counts that element's sites, in the structure's order.", "The formation energy is relative to ferromagnetic fcc Ni, hcp Ru and black P (measured enthalpies usually start from red P or else from white P, which lies higher).", "Our list of phases has no other structure of this formula, so none was compared."], "structure": {"cell": {"a": 3.795, "c": 17.101}, "sites": [["Ni", "2b", "1/3", "2/3", 0], ["Ru", "2a", 0, 0, 0.0892], ["Ru", "2a", 0, 0, 0.3101], ["Ru", "2b", "1/3", "2/3", 0.4146], ["Ru", "2b", "1/3", "2/3", 0.6993], ["P", "2a", 0, 0, 0.4521], ["P", "2b", "1/3", "2/3", 0.1314], ["P", "2b", "1/3", "2/3", 0.2773]], "relaxed_in": "r²SCAN", "before_relaxation": {"source": "a calculated one from the Open Quantum Materials Database", "space_group": "P6_3mc", "cell": {"a": 3.829, "c": 17.193}, "sites": [["Ni", "2b", "1/3", "2/3", 0], ["Ru", "2a", 0, 0, 0.0898], ["Ru", "2a", 0, 0, 0.3099], ["Ru", "2b", "1/3", "2/3", 0.4145], ["Ru", "2b", "1/3", "2/3", 0.6996], ["P", "2a", 0, 0, 0.4521], ["P", "2b", "1/3", "2/3", 0.1318], ["P", "2b", "1/3", "2/3", 0.2772]]}}, "values": {"formation_energy_eV_per_atom": -0.559, "energy_above_hull_meV_per_atom": 12, "cohesive_energy_eV_per_atom": 5.56, "band_gap_eV": 0.0, "states_at_fermi_level_per_eV_per_atom": 0.42, "unenhanced_sommerfeld_coefficient_mJ_per_K2_per_mol_of_atoms": 0.98, "density_g_per_cm3": 8.66, "volume_Å3_per_atom": 13.33, "magnetic_order": "none", "dimensions_of_bonding": 3, "is_polar": true, "nearest_neighbours_Å": {"Ni–P": 2.25, "Ru–P": 2.26}, "neighbours": {"Ni": "4 P (1 at 2.25 and 3 at 2.34 Å) and 6 Ru (3 at 2.63 and 3 at 2.67 Å) [NiP₄ tetrahedron]", "Ru1 and Ru3": "4 P at 2.28 to 2.35 Å, 3 Ni at 2.63 to 2.67 Å and 3 Ru at 2.83 to 2.89 Å [RuP₄ tetrahedron, angles 106 to 112°]", "Ru2": "4 P (3 at 2.26 and 1 at 2.43 Å) and 6 Ru (3 at 2.83 and 3 at 2.90 Å) [RuP₄ tetrahedron, angles 104 to 114°]", "Ru4": "6 P (3 at 2.48 and 3 at 2.57 Å) and 6 Ru (3 at 2.89 and 3 at 2.90 Å)", "P1": "5 Ru (3 at 2.28, 1 at 2.35 and 1 at 2.43 Å) and 3 Ni at 2.34 Å", "P2": "1 Ni at 2.25 Å, 6 Ru (3 at 2.31 and 3 at 2.48 Å) and 1 P at 2.50 Å", "P3": "7 Ru (3 at 2.26, 1 at 2.35 and 3 at 2.57 Å) and 1 P at 2.50 Å"}, "shortest_distances_of_other_pairs_Å": {"Ni–Ni": 3.79}, "lowest_mixture_of_other_formulas": [{"formula": "Ru3P2", "space_group": "P-3m1", "share_of_atoms": 0.625, "formation_energy_eV_per_atom": -0.557, "structure_is_from": "Alexandria"}, {"formula": "NiRuP", "space_group": "F-43m", "share_of_atoms": 0.375, "formation_energy_eV_per_atom": -0.594, "structure_is_from": "Alexandria"}], "energy_above_that_mixture_meV_per_atom": 12}, "notes_on_the_results": {"notes": ["Through its 4 P, Ni shares edges with 6 Ru, and corners with 6 Ni (Ni–P–Ni 108°) and 9 Ru. Through its 4 to 6 P, each Ru shares edges with 0 to 3 Ni and 3 to 12 Ru, and corners with 0 to 3 Ni and 9 to 13 Ru (Ru–P–Ru 106 to 180°).", "The relaxed crystal is itself among the listed phases, one from OQMD.", "No lower state came from starting with parallel spins."]}, "run_times": {"relaxation_and_ground_state": ["The learned potential PET-OMat, first guess at the structure, which DFT may not use (16 atoms): 10 s on 4 vCPUs (AMD EPYC).", "r²SCAN single point, 5 runs (16 atoms): from 16 s (72 k-points, spin-polarised) to 33 s (507 k-points) on 4 vCPUs (AMD EPYC), summing to 1.9 min.", "r²SCAN relaxation (16 atoms, 300 k-points, 5 steps): 12 s on 16 vCPUs (AMD EPYC).", "r²SCAN single point with band energies (16 atoms, 363 k-points, bands at 114 k-points): 17 s on 16 vCPUs (AMD EPYC).", "Together these used 16 vCPU-minutes."]}}